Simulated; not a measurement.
{"formula": "ScRu", "space_group": "Pm-3m", "property": "relaxed structure and ground state", "method": {"name": "vdW-DF3-opt2", "program": "VASP 6.6.1", "in_general": "The crystal is relaxed with density functional theory in VASP, a plane-wave PAW code, using vdW-DF3-opt2, a nonlocal van der Waals functional, with spin. DFT starts from a learned potential's guess (PET-MAD or PET-OMat) where that lies near the starting structure, and from the starting structure too where the guess goes far. A few collinear magnetic orders are tried wherever a moment survives, and the relaxation keeps the starting symmetry unless such an order lowers it. All this is at 0 K, for perfectly ordered crystals, without zero-point energy, spin–orbit coupling or a Hubbard U. VASP gives the energies, forces and stresses, and our own optimiser moves the atoms and the cell, with the stress corrected for the finite cutoff."}, "structure": {"cell": {"a": 3.182}, "sites": [["Sc", "1a", 0, 0, 0], ["Ru", "1b", 0.5, 0.5, 0.5]], "relaxed_in": "vdW-DF3-opt2", "starting_structure": "a measured one from the Crystallography Open Database", "before_relaxation": {"space_group": "Pm-3m", "cell": {"a": 3.203}, "sites": [["Sc", "1a", 0, 0, 0], ["Ru", "1b", 0.5, 0.5, 0.5]]}}, "values": {"volume_Å3_per_atom": 16.1, "density_g_per_cm3": 7.53, "formation_energy_eV_per_atom": -0.549, "band_gap_eV": 0.0, "magnetic_order": "none"}, "measured": ["Measured at an unlisted temperature: a = 3.203 Å (Transactions of the Metallurgical Society of AIME 224, 1082, 1962; COD 1523180). The relaxed volume is 1.9% smaller."], "notes_on_the_results": {"notes": ["Relaxed ScRu: space group Pm-3m, 2 atoms in the primitive cell, 16.10 Å³ per atom, 7.53 g/cm³", "Neighbours: Sc has 8 Ru at 2.76 Å and 6 Sc at 3.18 Å. Ru has 8 Sc at 2.76 Å and 6 Ru at 3.18 Å.", "Formation energy: −0.549 eV per atom, from hcp Sc (space group P6_3/mmc) and hcp Ru (space group P6_3/mmc).", "Magnetism: no moments. No lower state came from starting with parallel or opposed spins.", "Band gap (vdW-DF3-opt2): none, so it is a metal. The density of states at the Fermi level, averaged over about 0.1 eV, is 0.90 per eV per atom."]}, "run_times": {"this_calculation": ["VASP, vdW-DF3-opt2 single point, 9 runs (light settings): from 13 s (2 atoms, 1,372 k-points) to 71 s (4 atoms, 864 k-points, spin-polarised) on 16 vCPUs, summing to 4.3 min.", "The learned potential PET-OMat, finite-difference Hessian to precondition DFT's relaxation, 2 runs (2 atoms): 12 to 13 s each on 4 vCPUs (AMD EPYC).", "VASP, vdW-DF3-opt2 relaxation, 2 runs (2 atoms, 3 steps): 39 s (1,372 k-points) and 55 s (3,456 k-points) on 16 vCPUs (Intel Xeon).", "VASP, vdW-DF3-opt2 single point with band energies (2 atoms, 1,372 k-points, bands at 140 k-points): 24 s on 16 vCPUs (AMD EPYC).", "Together these used 1.7 vCPU-hours."]}}